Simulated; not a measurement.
{"formula": "TaVO5", "space_group": "P2_1/c", "property": "point defect", "of": {"defect": "interstitial V"}, "method": {"name": "r²SCAN supercell at one k-point, searched from several starting structures in PBEsol, corrected for its size, and set against HSE06's band edges", "program": "VASP 6.6.1, with our DFT code for the band edges and the permittivity, and pydefect 0.10.1 for the correction", "known_error": "This sort of defect wasn't checked systematically, but donors' levels deeper than 0.1 eV were 0.4 eV from measured ones on average, and anion vacancies' 0.6 eV; formation energies were 0.5 eV off for Schottky and Frenkel pairs, nearly all in halides, and a like calculation of neutral oxygen vacancies was 0.8 eV off."}, "notes": ["Charges from +5 to +1 were calculated, in a supercell of 112 atoms whose images lie 11.1 Å apart. There, at one mean-value k-point, away from Γ, VASP relaxed 25 defect structures with PBEsol, and then, with r²SCAN, the best at each charge that the defect held. A relaxation stops, often at its first step in the second functional, once it is predicted to gain under 4 meV more in the first or 8 meV in the second, and that gain is counted. One that runs out of steps may have up to 50 meV left. The size correction (after Kumagai and Oba) uses a static permittivity of 25 to 44 by axis.", "Only its likeliest places were calculated, so a lower one may have been missed. Only the nearest neighbours are listed, so longer bonds may be left out.", "The remaining notes are on the crystal's structure and ground state.", "In our tests on thirteen oxides of pentavalent V, the gap in r²SCAN was from 13% narrower than the measured one to 30% wider, and more often wider."], "caution": "Some of these results are doubtful; see the notes after them.", "structure": {"cell": {"a": 13.778, "b": 5.53, "c": 13.901, "beta": 120.34}, "sites": [["Ta", "4e", 0.0587, 0.2472, 0.3578], ["Ta", "4e", 0.4413, 0.7486, 0.7991], ["V", "4e", 0.1544, 0.7406, 0.562], ["V", "4e", 0.3457, 0.2424, 0.9076], ["O", "4e", 0.0054, 0.5197, 0.2604], ["O", "4e", 0.0768, 0.7452, 0.1268], ["O", "4e", 0.1194, 0.5251, 0.9724], ["O", "4e", 0.128, 0.0237, 0.9925], ["O", "4e", 0.2045, 0.248, 0.3654], ["O", "4e", 0.2953, 0.7425, 0.1611], ["O", "4e", 0.3749, 0.522, 0.3669], ["O", "4e", 0.378, 0.0234, 0.3509], ["O", "4e", 0.423, 0.2371, 0.5499], ["O", "4e", 0.4971, 0.0192, 0.757]], "relaxed_in": "r²SCAN", "starting_structure": "a calculated one from the Materials Project"}, "values": {"stable_charges": null, "transition_levels": null, "formation_energy_with_fermi_level_at_valence_band_top_eV": null, "formation_energy_with_fermi_level_in_mid_gap_eV": null}, "ground_state": {"method": "r²SCAN", "program": "our DFT code", "energy_above_hull_meV_per_atom": 0, "magnetic_order": "none"}, "notes_on_the_results": {"notes": ["The band edges are HSE06's, by our DFT code, 3.6 eV apart. Aligned by the mean electrostatic potential, HSE06's valence-band top lies 0.67 eV below r²SCAN's, and its conduction-band bottom 0.35 eV above r²SCAN's, whose gap is 2.58 eV with the supercell's settings. These values leave out spin–orbit coupling, which hardly changes the ground state's gap. Unless it is said below, a deep level stays put while those edges move, so its depth changes by that edge's shift.", "The defect's levels aren't settled, since at a charge of +5 a run didn't finish or didn't settle.", "The study goes on without counting those runs of the defect, so none of the numbers below is settled. That leaves no calculated state at a charge of +5, though one there may be stable. It may lie far lower, so any formation energy below may be far too high, and any charge beyond those that were calculated is a guess. As the Fermi level rises through the gap, the defect's charge goes from +4 to +3, then +2, then +1, then 0. (+4/+3) lies 1.67 eV above the valence-band top and 1.93 eV below the conduction-band bottom. (+3/+2) lies 2.72 eV above the valence-band top and 0.88 eV below the conduction-band bottom. (+2/+1) isn't settled: at a charge of +1, a further electron may well be held like the one before it, but this method can't show by how much. (+1/0) isn't settled: at a charge of +1, a further electron may well be held like the one before it, but this method can't show by how much. It isn't known whether the defect can turn negative.", "At a charge of +3, with two unpaired electrons and 91% of the atoms' spin on one V, it has 5 O at 1.96 to 2.03 Å. At a charge of +2, with three unpaired electrons and 85% of the atoms' spin on one V, it has 5 O at 2.04 to 2.13 Å. At a charge of +4, with one unpaired electron and 87% of the atoms' spin on one V, it has 5 O at 1.80 to 2.02 Å.", "Formation energy, not settled: −1.03 eV with the Fermi level in mid-gap (−8.11 eV at the valence-band top and 3.44 eV or less at the conduction-band bottom), under the conditions of growth that favour the defect most, with a chemical potential, counted from the element at 0 K, of −3.65 eV for V, in equilibrium with solid Ta₉VO₂₅ from the Materials Project and solid V₆O₁₁ from the Materials Project. Under the conditions that favour it least, it costs 2.57 eV more. Where the energy is below zero, the defect would form until it had moved the Fermi level.", "At a charge of +4 the defect can capture an electron from the conduction-band bottom, which frees 1.93 eV. Its luminescence isn't settled, since its levels aren't, so these numbers are only for information. The atoms then move, by 3.4 amu^½ Å in mass-weighted distance, and give 1.01 eV to phonons, so the emission peaks at 0.92 eV. Of that relaxation, 0.27 eV is the correction for the cell's size, mostly for the ions' polarisation beyond it. The motion and its forces are only those within the cell. By the forces that set off that motion, the phonons' mean energy is 70 meV, and so the Huang–Rhys factor is 15. That makes the band 0.63 eV wide at half its height in the cold, and 0.67 eV at 300 K. The two states' parabolas cross 0.21 eV up, which is the classical barrier to capture without light. Any error in HSE06's gap passes into these energies.", "At a charge of +5 and +3 at least one starting structure didn't settle, or rearranged the whole cell, and is left out. Where V has a partly filled d or f shell, its levels are less sure, since r²SCAN misplaces such a shell. At a charge of +1 a state with four unpaired electrons lay lowest in PBEsol, but had some of its charge in a band. So the one that was kept, with two unpaired electrons, may be an excited state, and that charge more stable than it seems.", "These further numbers aren't settled. By r²SCAN's own states, at +4, +3, +2 and +1, (+2/+1) lies 0.06 eV inside the conduction band."]}, "run_times": {"this_property": ["Our DFT code, HSE06 single point (56 atoms, 8 k-points): 3.6 min on 32 vCPUs (AMD EPYC).", "Our DFT code, r²SCAN single point with band energies (56 atoms, 30 k-points, bands at 4 k-points): 22 s on 16 vCPUs (AMD EPYC).", "Our DFT code, r²SCAN DFPT Γ-point phonons, permittivity and Born charges with their ground state (56 atoms, 16 k-points, further k-points of its own for the field's response): 8.1 min on 16 vCPUs (AMD EPYC).", "pydefect, finite-size charge corrections, 29 runs: 2 to 4 s each on 4 vCPUs, summing to 77 s.", "Its runs, timed or not, include those on the perfect crystal, and any on an element, but not those behind its hull of competing phases."]}}